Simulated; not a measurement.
{"formula": "La3Mg2Sb3O14", "space_group": "R-3m", "property": "surface energy and band edges", "of": {"face": "(1 1 -2 0)", "terminations": ["2 O, with 2 O at 0.11 Å and La2Sb2 at 0.38 Å beneath it as cut", "LaMg2SbO6, with 2 O at 1.49 Å beneath it as cut"]}, "method": {"name": "r²SCAN on a slab", "program": "dft"}, "notes": ["The cut breaks 7.8 La–O (2.38 to 2.56 Å), 5.2 Sb–O (2.01 Å) and 2.6 Mg–O (2.12 Å) bonds per nm², besides 2.6 Mg–O (2.63 Å) contacts, for the two new faces together.", "The slab's two sides differ, so its energy and stress are their means, and any pair of numbers is in the order of the terminations.", "The slab is bare and stoichiometric. A learned potential (PET-OMat) chose its cut.", "The values leave out spin–orbit coupling.", "The remaining notes are on the crystal's structure and ground state.", "The gap in r²SCAN is typically 20 to 30% too narrow, by our tests."], "caution": "Some of these results are doubtful; see the notes after them.", "structure": {"cell": {"a": 7.497, "c": 17.744}, "sites": [["La", "9d", 0.5, 0, 0.5], ["Mg", "3a", 0, 0, 0], ["Mg", "3b", 0, 0, 0.5], ["Sb", "9e", 0.5, 0, 0], ["O", "6c", 0, 0, 0.111], ["O", "18h", 0.1327, 0.8673, 0.687], ["O", "18h", 0.1422, 0.8578, 0.4413]], "relaxed_in": "r²SCAN", "starting_structure": "a calculated one from the Open Quantum Materials Database", "slab": {"atoms": 110, "thickness_A": 18.7, "surface_cell": {"a": 7.33, "b": 10.48, "gamma": 91.9}}}, "values": {"mean_surface_energy_J_per_m2": null, "ionisation_energy_eV": null, "electron_affinity_eV": null}, "ground_state": {"method": "r²SCAN", "program": "dft", "energy_above_hull_meV_per_atom": 7, "magnetic_order": "none"}, "notes_on_the_results": {"notes": ["As cut, the slab has an electric field inside, from a polar cut or from charge that passes between its sides, and it wasn't relaxed. Another termination of this face needn't have one. Such a field tilts a slab's levels, and makes its energy depend on its thickness. So its figures are unreliable, and none is given as a value.", "The remaining notes are on the crystal's structure and ground state.", "The crystal lies 7 meV per atom above another structure of this formula, one from our own calculations in space group Cm."], "on_the_method": {"known_error": "None applies, since it gives no value."}}, "run_times": {"this_property": ["The learned potential PET-OMat, first guess at the structure, which DFT may not use (22 atoms): 9 s on 4 vCPUs (AMD EPYC).", "The learned potential PET-OMat, screening and relaxations of candidate slabs, 6 runs (at most 128 atoms): from 2.3 min (1 face) to 18 min (12 faces) on 16 vCPUs (AMD EPYC), summing to 39 min.", "r²SCAN single point, 28 runs: from 7 s (44 atoms, 24 k-points) to 19 min (176 atoms, 32 k-points, cell with vacuum) on 16 vCPUs, summing to 2.4 h.", "r²SCAN single point, 4 runs (22 atoms): from 34 s (42 k-points) to 57 s (60 k-points) on 4 vCPUs (Intel Xeon), summing to 2.7 min.", "r²SCAN single point, 2 runs (176 atoms, 30 k-points, cell with vacuum): 5.0 to 11 min each on 32 vCPUs.", "r²SCAN relaxation in a fixed cell, 3 runs (cell with vacuum): from 3.5 min (110 atoms, 3 k-points, 18 steps) to 11 min (176 atoms, 15 k-points, 8 steps) on 16 vCPUs, summing to 18 min.", "r²SCAN single point with band energies (22 atoms, 3×3×3 k-mesh, bands at 1 k-point): 15 s on 4 vCPUs (Intel Xeon).", "HSE06 single point with band energies (22 atoms, 3×3×3 k-mesh, bands at 1 k-point): 19 s on 16 vCPUs (AMD EPYC).", "Together these used 62 vCPU-hours.", "These runs were for 10 cuts of its faces together."]}}